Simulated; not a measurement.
{"formula": "BaAgBi", "space_group": "P6_3/mmc", "property": "Raman spectrum", "method": {"name": "harmonic modes at Γ, from force constants by displacements in r²SCAN+rVV10", "program": "The DFT code, with our own scripts for the modes and their symmetries", "known_error": "In our tests on 8 metals, half of 23 measured Raman lines were met within 2.1%, but three were 13 to 15% off."}, "notes": ["Only a few kinds of bond are examined in naming a mode's motion, so it may also stretch others.", "The lines' areas aren't calculated.", "The k-points can move a metal's low modes far: in our tests a denser mesh raised one by half in one metal, and made a large imaginary one real in another.", "The vibrations are calculated without spin–orbit coupling, which can shift them with such heavy atoms."], "caution": "Some of these results are doubtful; see the notes after them.", "values": {"lines_allowed_by_symmetry": 2, "strongest_line_cm-1": null, "strongest_line_percent_of_area": null, "strongest_line_efficiency_1e-9_per_cm_per_sr": null, "total_efficiency_1e-9_per_cm_per_sr": null, "lines": [{"frequency_cm-1": 48, "symmetry": "E2g", "kinetic_energy_and_motion": "Bi 61%, Ag 39%"}, {"frequency_cm-1": 127, "symmetry": "E2g", "kinetic_energy_and_motion": "Ag 61%, Bi 39%; stretches Ag–Bi"}], "optical_modes_by_where_symmetry_allows_them": {"Raman": "2E2g", "infrared": "2A2u + 2E1u", "neither Raman nor infrared": "2B1g + B2u + E2u"}}, "structure": {"cell": {"a": 4.956, "c": 9.218}, "sites": [["Ba", "2a", 0, 0, 0], ["Ag", "2c", "1/3", "2/3", 0.25], ["Bi", "2d", "1/3", "2/3", 0.75]], "relaxed_in": "r²SCAN+rVV10", "starting_structure": "a measured one from the Crystallography Open Database"}, "ground_state": {"method": "r²SCAN+rVV10", "program": "dft", "energy_above_hull_meV_per_atom": 0, "magnetic_order": "none"}, "notes_on_the_results": {"notes": ["In r²SCAN+rVV10 the crystal has no gap, so any laser would be in resonance.", "A separate calculation of its harmonic spectrum, by frozen waves, found no imaginary mode at its own wavevectors.", "The remaining notes are on the crystal's structure and ground state.", "The ground state's bands, in r²SCAN+rVV10, touch or overlap only slightly, and that functional can close a real gap."]}, "run_times": {"this_property": ["r²SCAN+rVV10 finite-difference Γ-point phonons with their ground state (6 atoms, 600 k-points): 1.9 min on 16 vCPUs (AMD EPYC)."]}}